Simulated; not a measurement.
{"formula": "Ag2HgSnTe3S", "space_group": "Cm", "property": "surface energy and band edges", "of": {"face": "(1 1 0)", "terminations": ["half a plane of Te, with Hg at 0.60 Å beneath it as cut", "half a plane of Te, with Ag at 0.82 Å and Te at 1.36 Å beneath it as cut"]}, "method": {"name": "r²SCAN+rVV10 on a slab", "program": "dft"}, "notes": ["The cut leaves half of one plane on each side, and a face that ends in a whole plane can have very different values.", "The cut breaks 4.6 Ag–Te (2.75 to 2.80 Å), 3.4 Hg–Te (2.80 to 2.82 Å) and 1.1 Sn–Te (2.80 Å) bonds per nm², for the two new faces together.", "The slab's two sides differ, so its energy and stress are their means, and any pair of numbers is in the order of the terminations.", "The slab is bare and stoichiometric. A learned potential (PET-OMat) chose its cut and starting positions, from which r²SCAN+rVV10 relaxed it, with its middle held.", "The values leave out spin–orbit coupling.", "The remaining notes are on the crystal's structure and ground state.", "The ground state's two gaps alone don't show whether spin–orbit coupling has inverted the bands.", "r²SCAN+rVV10 puts Cu's and Ag's filled d levels too high, so such a compound's gap is typically 0.6 to 1.1 eV too narrow, and can close."], "caution": "Some of these results are doubtful; see the notes after them.", "structure": {"cell": {"a": 8.739, "b": 8.94, "c": 7.628, "beta": 124.69}, "sites": [["Ag", "4b", 0, 0.219, 0], ["Hg", "2a", 0.5279, 0, 0.4713], ["Sn", "2a", 0.0243, 0, 0.4622], ["Te", "2a", 0.6351, 0, 0.1879], ["Te", "4b", 0.1214, 0.2446, 0.7298], ["S", "2a", 0.1451, 0, 0.2423]], "relaxed_in": "r²SCAN+rVV10", "starting_structure": "a calculated one from the Open Quantum Materials Database", "slab": {"atoms": 64, "thickness_A": 22.4, "surface_cell": {"a": 6.25, "b": 14.0, "gamma": 89.3}}}, "values": {"mean_surface_energy_J_per_m2": null, "ionisation_energy_eV": null, "electron_affinity_eV": null}, "ground_state": {"method": "r²SCAN+rVV10", "program": "dft", "energy_above_hull_meV_per_atom": 46, "magnetic_order": "none"}, "notes_on_the_results": {"notes": ["More than 3.5 Å below the face, neighbouring atoms move 0.5 Å against each other as the slab relaxes, so it may no longer be a piece of this crystal. So its figures are unreliable, and none is given as a value."], "on_the_method": {"known_error": "None applies, since it gives no value."}}, "run_times": {"this_property": ["The learned potential PET-OMat, first guess at the structure, which DFT may not use (8 atoms): 14 s on 4 vCPUs (AMD EPYC).", "The learned potential PET-OMat, screening and relaxations of candidate slabs, 4 runs (at most 128 atoms): from 54 s (1 face) to 3.4 min (13 faces) on 16 vCPUs, summing to 6.7 min.", "r²SCAN+rVV10 single point, 27 runs: from 23 s (24 atoms, 9 k-points, cell with vacuum) to 6.1 min (64 atoms, 36 k-points, cell with vacuum) on 16 vCPUs (AMD EPYC), summing to 53 min.", "r²SCAN+rVV10 single point, 3 runs (8 atoms): from 30 s (128 k-points) to 41 s (140 k-points) on 4 vCPUs (AMD EPYC), summing to 1.8 min.", "r²SCAN+rVV10 relaxation in a fixed cell, 10 runs (cell with vacuum): from 46 s (24 atoms, 9 k-points, 7 steps) to 6.8 min (64 atoms, 8 k-points, 14 steps) on 16 vCPUs (AMD EPYC), summing to 25 min.", "r²SCAN+rVV10 single point with band energies, 5 runs (cell with vacuum): from 79 s (32 atoms, 20 k-points, bands at 20 k-points) to 5.0 min (64 atoms, 15 k-points, bands at 17 k-points) on 16 vCPUs (AMD EPYC), summing to 18 min.", "r²SCAN+rVV10 single point with band energies (8 atoms, 75 k-points, bands at 1 k-point): 18 s on 4 vCPUs (AMD EPYC).", "HSE06 single point with band energies, 2 runs (8 atoms, 75 k-points): 50 s (bands at 4 k-points) and 64 s (bands at 5 k-points) on 16 vCPUs.", "HSE06 single point, 3 runs: from 96 s (8 atoms, 75 k-points) to 19 min (24 atoms, 9 k-points, cell with vacuum) on 16 vCPUs, summing to 35 min.", "HSE06 single point (48 atoms, 6 k-points, cell with vacuum): 57 min on 32 vCPUs (AMD EPYC).", "Together these used 68 vCPU-hours.", "These runs were for 6 cuts of its faces together."]}}